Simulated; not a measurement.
{"formula": "HfNi2P2", "space_group": "P-3m1", "property": "phonon-limited electrical resistivity", "method": {"name": "An attempt at harmonic phonons and their coupling to each spin's electrons by linear response in PBEsol, without spin–orbit coupling", "program": "dft", "known_error": "It leaves out magnons and disorder of the spins, and in our tests it gave 0.24 to 0.79 times the measured resistivities of seven magnets that are ordered at 300 K, and Fe's current a polarisation of 21%, against 77% measured in a film (arXiv:2412.20531)."}, "notes": ["It's in PBEsol since we don't run r²SCAN's linear response on magnets."], "caution": "The crystal's structure or ground state is in some doubt; see the notes after the results.", "structure": {"cell": {"a": 3.69, "c": 5.977}, "sites": [["Hf", "1a", 0, 0, 0], ["Ni", "2d", "1/3", "2/3", 0.3616], ["P", "2d", "1/3", "2/3", 0.7371]], "relaxed_in": "r²SCAN", "starting_structure": "a calculated one from the Alexandria database"}, "values": {"resistivity_300K_microohm_cm": null}, "ground_state": {"method": "r²SCAN", "program": "dft", "energy_above_hull_meV_per_atom": 10, "magnetic_order": "antiferromagnetic", "kind_of_order_is_decided_in_this_method": false}, "notes_on_the_results": {"notes": ["No value is given. PBEsol loses its moments, so the response would be of another state than the ground state's. Either state may be the real one.", "The remaining notes are on the crystal's structure and ground state.", "The magnetic order is undecided, since the lowest states are too close to rank with confidence. Only some starts reach its moments, and DFT often gives such a metal moments that the real one lacks, so this one's may not be real."]}, "run_times": {"this_property": ["PBEsol single point, 2 runs (10 atoms): 6 s (72 k-points, spin-polarised) and 9 s (960 k-points) on 4 vCPUs (AMD EPYC).", "PBEsol single point (10 atoms, 960 k-points, spin-polarised): 15 s on 16 vCPUs (Intel Xeon).", "PBEsol relaxation (10 atoms, 400 k-points, 6 steps): 10 s on 4 vCPUs (AMD EPYC).", "Together these used 5.7 vCPU-minutes."]}}